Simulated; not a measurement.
{"film": "amorphous InGaZnO₄", "defect": "one added H", "method": "Plane-wave PAW DFT in VASP 6.6.1, with the potentials In_d, Ga_d_GW, Zn, O and H, at 450 eV, in a periodic amorphous cell of about 72 metal atoms, made self-consistent at the one k-point (¼, ¼, ¼). Each run begins with a rough one in PBEsol, which in a charged cell gives a BRMIX warning, as it starts from neutral atoms. Every run is a single point at a structure that r²SCAN relaxed in our DFT code, in a cell that a learned potential had quenched. A defect's structure is a minimum from a search about one site. It needn't be the lowest there, nor its charge the stable one. The cell has one defect for about 100 O, and a uniform background cancels any charge. Its O are matched to the perfect film's by the least movement, which also names any vacant site, and a distance from the defect is from the nearest of that site and its H. r²SCAN and LAK are meta-GGAs, and HSE06 is a screened hybrid. A quadrupole coupling, as NMR sees it, is C_Q = eQV_zz/h, where V_zz is the largest principal value in size of the electric field gradient at the nucleus, with the atoms at rest and no spin. η is that tensor's asymmetry, from 0 to 1, and near 1 the sign of C_Q means little. Q is 2.85783 for ²H, −25.58 for ¹⁷O, 772 for ¹¹⁵In, 107 for ⁷¹Ga and 122 for ⁶⁷Zn, in mb (Pyykkö, Mol. Phys. 116, 1328, 2018), the last good to 8%. The cores are frozen, so their polarisation is left out. The atoms described are any H, any hydroxyl's O, the nearest metal to any H on metal and, where electrons are trapped, the nearby metal or pair of metals whose spheres gain most s electrons in r²SCAN. Beside an H, those must also match the metals that hold the electrons in our DFT code. If that leaves no O or no metal, the most changed one is added, which is that within 4 Å whose 1s level the defect moves most, up or down. In, Ga and Zn count as bonded to O within 2.65, 2.35 and 2.5 Å, and to H within 2.45, 2.2 and 2.25, and H to O within 1.3.", "film's_making": "The film is modelled by 8 cubic, periodic and stoichiometric cells of 168 atoms, with no surface and no hydrogen of their own. A learned potential cooled each from a melt, at 10 K/ps from 1,900 to 700 K, at no pressure. r²SCAN relaxed the cells to zero pressure, though a cube keeps a shear stress of about 1 GPa, and aged them: it put a vacancy (neutral, and +2) or a proton at each O, or a hydride beside each metal atom, relaxed, undid that and relaxed again, and kept any form that was over 0.04 eV lower with no O–O or metal–metal bond. A wider search can still find lower ones. A sputtered or ALD film isn't made so, and its structure may differ.", "known_errors": "Against PySCF's r²SCAN with all electrons in 11 small molecules, the gradients at In, Ga and Zn were on average 10 to 12% too small with the usual potentials, and 2 to 4% with semicore ones, which free the next s and p shells. With either they were about 4% too small at O, and 3% too large at H. In four cells of amorphous InGaZnO₄, semicore potentials raised In's by 10%, Ga's by 9% and Zn's by 4%. No value here is corrected for that. In five defects' cells with the usual potentials, a cutoff of 600 eV or four k-points moved an element's in r²SCAN by under 1% on average. No larger cell was tried, and no second code has repeated a film.", "lab_check": "Against seven measured couplings of Zn, Ga and O in crystalline oxides and hydroxides, r²SCAN's median miss was 20%, which misses our bar of 15%, LAK's 20% and HSE06's 18%. r²SCAN's were 20 to 26% too small at three Ga, 43% at the one Zn, and up to 17% too large at three O. With semicore potentials, which we tried afterwards, its median miss was 18%. We found none at In or H, or in a film.", "series": "Quadrupole couplings: added H atoms in amorphous InGaZnO₄", "cell": {"name": "cell 2, site 136", "atoms_with_no_defect": "In24 Ga24 Zn24 O96", "side_Å": 12.93, "film's_density_g/cm³": 5.84}, "charge": "−1", "hydrogen_is": "a hydroxyl", "atoms_within_4_Å_of_the_defect_or_described_below,_by_their_numbers_in_this_cell,_xyz_in_Å": "H 168: 0.00 0.00 0.00; O 84: 0.75 0.63 0.18; O 136: -0.98 -1.27 -0.47; Zn 52: 2.02 0.49 -1.27; Ga 35: 1.04 0.74 2.10; Ga 32: -0.42 -1.55 -2.21; O 123: -0.56 1.78 2.11; Zn 71: -0.22 -2.80 0.55; Zn 51: -2.78 -0.77 0.25; O 121: 1.17 -0.67 -2.75; Ga 40: -0.59 2.97 0.72; O 95: 2.23 -0.77 2.13; O 86: -0.53 3.23 -1.17; O 114: -2.86 -0.42 2.11; Ga 44: 3.06 -1.73 0.82; O 72: 3.38 -0.96 -0.86; O 153: 1.79 -3.13 0.62; Zn 65: -1.64 0.53 3.25; O 92: -0.36 -2.77 2.45; O 160: 1.90 2.01 -2.51; O 156: 0.31 0.04 3.79; O 113: 0.47 -3.18 -2.23; Zn 59: 1.05 -1.79 3.35; In 14: 4.56 1.09 -0.34; Zn 62: 2.79 3.00 0.66", "about_this_form": ["A wider search in r²SCAN has since found a lower form at this site and charge.", "In r²SCAN this form's highest filled level lies over the conduction edge or within 0.3 eV of it, so in a larger cell the band may take its electrons.", "Its H is bonded as at charge +1, and metals nearby trap the two further electrons. Except in Ga-rich films with no In, such forms nearly always lie over their site's form at +1 in HSE06, even with the Fermi level at the conduction edge."], "nuclei": [{"nucleus": "²H of atom 168", "is": "a hydroxyl's H", "neighbours_(and_how_many_O_each_metal_has)": "nearest O at 0.994 and 1.67 Å; its O has Zn at 1.94 Å (4 O), Ga at 1.94 Å (5 O)", "C_Q_MHz": {"r²SCAN": 0.206, "LAK": 0.205, "HSE06": 0.207}, "η": {"r²SCAN": 0.1, "LAK": 0.11, "HSE06": 0.1}}, {"nucleus": "¹⁷O of atom 84", "is": "a hydroxyl's O", "neighbours_(and_how_many_O_each_metal_has)": "Zn at 1.94 Å (4 O), Ga at 1.94 Å (5 O); H at 0.994 Å", "from_the_defect_Å": 0.99, "in_the_perfect_film": "Zn at 1.89 Å (4 O), Zn at 1.94 Å (4 O), Ga at 2.01 Å (5 O), In at 2.34 Å (6 O)", "moved_from_there_Å": 1.91, "in_the_perfect_film_in_r²SCAN": {"C_Q_MHz": 3.68, "η": 0.22}, "C_Q_MHz": {"r²SCAN": 5.61, "LAK": 5.49, "HSE06": 5.72}, "η": {"r²SCAN": 0.72, "LAK": 0.83, "HSE06": 0.72}}, {"nucleus": "¹¹⁵In of atom 14", "is": "a metal with a share of the trapped electrons", "neighbours": "O at 2.09, 2.19, 2.24, 2.42 and 2.45 Å; nearest metal Zn at 2.76 Å", "from_the_defect_Å": 4.7, "in_the_perfect_film": "O at 2.07, 2.13, 2.23, 2.24, 2.24 and 2.34 Å; nearest metal Zn at 2.87 Å", "moved_from_there_Å": 0.38, "s_electrons_gained_in_r²SCAN": 0.12, "in_the_perfect_film_in_r²SCAN": {"C_Q_MHz": 196, "η": 0.45}, "C_Q_MHz": {"r²SCAN": 126, "LAK": -126, "HSE06": -134}, "η": {"r²SCAN": 0.97, "LAK": 0.91, "HSE06": 0.96}}, {"nucleus": "⁶⁷Zn of atom 62", "is": "a metal with a share of the trapped electrons", "neighbours": "O at 1.96, 1.98 and 2.18 Å; nearest metal In at 2.78 Å", "from_the_defect_Å": 4.15, "in_the_perfect_film": "O at 1.87, 1.93, 1.94 and 2.19 Å; nearest metal Ga at 2.87 Å", "moved_from_there_Å": 0.25, "s_electrons_gained_in_r²SCAN": 0.05, "in_the_perfect_film_in_r²SCAN": {"C_Q_MHz": 33.4, "η": 0.6}, "C_Q_MHz": {"r²SCAN": 23.0, "LAK": 24.1, "HSE06": 24.2}, "η": {"r²SCAN": 0.41, "LAK": 0.45, "HSE06": 0.45}}], "other_atoms_within_4_Å": {"columns": "the atom (and its neighbours), its distance from the defect in Å, C_Q in MHz in the perfect film in r²SCAN, the same here in r²SCAN, LAK and HSE06, and η here in r²SCAN", "rows": ["O 136 (GaZn2) 1.67 5.11 3.98 3.84 4.05 0.79", "Zn 52 (4 O) 2.44 40.2 14.6 14.4 13.9 0.55", "Ga 35 (5 O) 2.46 23.1 -15.4 -15.4 -16.0 0.76", "Ga 32 (4 O) 2.73 16.0 16.4 16.5 17.2 0.73", "O 123 (Ga2Zn) 2.82 4.74 4.14 3.82 4.35 0.71", "Zn 71 (4 O) 2.86 -24.3 -19.2 -19.3 -19.9 0.40", "Zn 51 (4 O) 2.90 31.1 26.6 27.1 27.0 0.45", "O 121 (InGaZn2, was InGaZn) 3.06 4.87 -3.34 -3.19 -3.53 0.36", "Ga 40 (4 O) 3.11 25.8 39.8 39.9 40.9 0.15", "O 95 (Ga2Zn) 3.17 4.69 -4.10 -3.89 -4.30 0.61", "O 86 (InGa2) 3.48 4.93 5.07 4.68 5.30 0.38", "O 114 (GaZn2) 3.58 4.85 4.84 4.37 5.07 0.08", "Ga 44 (4 O) 3.61 -15.5 -14.9 -15.0 -15.5 0.81", "O 72 (In2GaZn) 3.62 2.21 3.45 3.28 3.57 0.10", "O 153 (Ga2Zn) 3.66 5.60 5.61 5.24 5.80 0.44", "Zn 65 (5 O, was 4 O) 3.68 -31.8 -22.2 -22.5 -23.0 0.94", "O 92 (GaZn2) 3.72 5.00 4.94 4.54 5.11 0.38", "O 160 (InGaZn, was InGa2Zn) 3.74 -2.72 -3.28 -3.15 -3.47 0.98", "O 156 (InGaZn2) 3.80 -2.79 -3.49 -3.31 -3.68 0.33", "O 113 (Ga2Zn) 3.92 5.16 4.49 4.20 4.66 0.65", "Zn 59 (4 O) 3.94 19.7 20.5 20.8 21.0 0.62"]}, "run_times": ["r²SCAN ground state, with core levels and field gradients, in VASP, 2 runs (168 to 169 atoms): 535 to 1,333 s each on 16 vCPUs (AMD EPYC).", "LAK ground state, with core levels and field gradients, in VASP (169 atoms): 929 s on 16 vCPUs (AMD EPYC).", "HSE06 ground state, with core levels and field gradients, in VASP (169 atoms): 3,914 s on 16 vCPUs (AMD EPYC)."]}